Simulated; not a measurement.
{"formula": "BaAl2Sb2O7", "space_group": "R32", "property": "relaxed structure and formation energy", "method": {"name": "r²SCAN", "program": "dft", "known_error": "On oxides and halides in our tests, it missed measured formation enthalpies by 0.07 eV per atom and volumes by 1% on average. Its competing phases and elements may have used one too. Put on one zero, their energies agreed within 0.13 meV per atom in nine of ten, but about one magnetic run in fifty ended in another state."}, "notes": ["A learned potential took the relaxation's first steps, and DFT finished it. No distortion of lower symmetry was looked for, except any that an order of spins or orbitals brings, so the crystal may be unstable against one.", "The values with spin–orbit coupling rest on a further run, with no atom moved. All the others leave it out.", "The hull is built from a list of measured and predicted phases of these elements, in the same method. Most of those were relaxed by a learned potential and then loosely by DFT, which in a few left the potential's cell as it was.", "A label such as O1 counts that element's sites, in the structure's order.", "The formation energy is relative to bcc Ba, fcc Al, rhombohedral Sb and O₂ molecules.", "Our list of phases has no other structure of this formula, so none was compared.", "The gap in r²SCAN is typically 20 to 30% too narrow, by our tests."], "values": {"formation_energy_eV_per_atom": -2.547, "energy_above_hull_meV_per_atom": 2, "cohesive_energy_eV_per_atom": 5.4, "band_gap_eV": 3.78, "gap_is_direct": false, "least_direct_gap_eV": 4.01, "density_g_per_cm3": 4.39, "volume_Å3_per_atom": 17.23, "magnetic_order": "none", "formation_energy_with_spin_orbit_eV_per_atom": -2.542, "band_gap_with_spin_orbit_eV": 3.77, "least_direct_gap_with_spin_orbit_eV": 4.0, "dimensions_of_bonding": 3, "is_polar": false, "nearest_neighbours_Å": {"Al–O": 1.72, "Sb–O": 1.96, "Ba–O": 2.79}, "neighbours": {"Ba": "6 O at 2.79 Å [BaO₆ trigonal prism; 6 more O at 3.62 Å]", "Al": "4 O (1 at 1.72 and 3 at 1.77 Å) [AlO₄ tetrahedron]", "Sb": "3 O at 1.96 Å [SbO₃ trigonal pyramid]", "O1": "2 Al at 1.72 Å (180° apart)", "O2": "1 Al at 1.77 Å, 1 Sb at 1.96 Å (Al–O–Sb 117°) and 1 Ba at 2.79 Å"}, "shortest_distances_of_other_pairs_Å": {"Al–Sb": 3.18, "Al–Al": 3.43, "Ba–Al": 3.89}, "lowest_mixture_of_other_formulas": [{"formula": "BaAl4Sb2O12", "space_group": "I4/m", "share_of_atoms": 0.731, "formation_energy_eV_per_atom": -2.745, "structure_is_from": "the Materials Project"}, {"formula": "Ba2Sb2O5", "space_group": "Pnma", "share_of_atoms": 0.173, "formation_energy_eV_per_atom": -2.276, "structure_is_from": "the Materials Project"}, {"formula": "Sb", "share_of_atoms": 0.051}, {"formula": "BaAl2O4", "space_group": "P6_3", "share_of_atoms": 0.045, "formation_energy_eV_per_atom": -3.326, "structure_is_from": "the Materials Project"}], "energy_above_that_mixture_meV_per_atom": 2}, "structure": {"cell": {"a": 5.461, "c": 24.014}, "sites": [["Ba", "3a", 0, 0, 0], ["Al", "6c", 0, 0, 0.4286], ["Sb", "6c", 0, 0, 0.2205], ["O", "3b", 0, 0, 0.5], ["O", "18f", -0.0001, 0.5899, 0.0691]], "relaxed_in": "r²SCAN", "before_relaxation": {"source": "a calculated one from the Materials Project", "space_group": "R32", "cell": {"a": 5.511, "c": 24.514}, "sites": [["Ba", "3a", 0, 0, 0], ["Al", "6c", 0, 0, 0.4293], ["Sb", "6c", 0, 0, 0.2207], ["O", "3b", 0, 0, 0.5], ["O", "18f", 0.0017, 0.5942, 0.0696]]}}, "notes_on_the_results": {"notes": ["Through its 6 O, Ba shares corners with 6 Al and 6 Sb. Through its 4 O, Al shares corners with 3 Ba, 1 Al (Al–O–Al 180°) and 3 Sb. Through its 3 O, Sb shares corners with 3 Ba and 3 Al.", "The relaxed crystal is itself among the listed phases, one from the Materials Project, and the Materials Project or the COD lists a sample in its space group.", "No moments survive from a start with parallel spins.", "The band gap is indirect, from Γ to a point near k = (0.34, 0.34, 0). The least direct gap lies at a point near k = (0.32, 0.34, 0.75). Here k is in the reciprocal axes of the conventional cell."]}, "run_times": {"relaxation_and_ground_state": ["r²SCAN single point, 3 runs (12 atoms): from 7 s (32 k-points) to 11 s (196 k-points) on 4 vCPUs, summing to 28 s.", "r²SCAN relaxation (12 atoms, 49 k-points, 5 steps): 13 s on 4 vCPUs (AMD EPYC).", "r²SCAN single point with band energies, 3 runs (12 atoms, 49 k-points): from 9 s (bands at 12 k-points) to 15 s (bands at 36 k-points) on 4 vCPUs (AMD EPYC), summing to 33 s.", "r²SCAN+SOC single point with band energies (12 atoms, 32 k-points, bands at 12 k-points): 7 s on 16 vCPUs (AMD EPYC).", "Together these used 6.8 vCPU-minutes."]}}